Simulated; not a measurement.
{"formula": "AcCo4O8", "space_group": "C2/m", "property": "band gap", "method": {"name": "HSE06, without phonons or spin–orbit coupling, but for the values that name the coupling", "program": "dft", "known_error": "In our tests on 44 magnetic insulators of 3d metals, HSE06 missed the measured gap, mostly an edge of absorption, by 0.7 eV on average, and was usually too wide."}, "notes": ["Whether the gap is direct is judged in the zone of the magnetic cell, which is twice as large as the crystal's primitive cell and folds its bands.", "That is with the moments along c, and is only an estimate, since a magnet's band edges may be other states in the two methods.", "The remaining notes are on the crystal's structure and ground state.", "r²SCAN+U can choose the wrong magnetic order, or give one to a crystal that really has none.", "With a U, an order of the d orbitals can distort a crystal far more than it really does."], "caution": "The crystal's structure or ground state is in some doubt; see the notes after the results.", "values": {"band_gap_eV": 2.29, "gap_type": "indirect", "least_direct_gap_eV": 2.54, "band_gap_with_spin_orbit_eV": 2.28, "sizes_of_the_largest_moments_within_atomic_spheres_μB": {"Co": 1.01}}, "structure": {"cell": {"a": 9.729, "b": 5.634, "c": 6.759, "beta": 119.94}, "sites": [["Co", "2a", 0, 0, 0], ["Co", "2b", 0, 0.5, 0], ["Co", "4e", 0.25, 0.25, 0], ["Ac", "2c", 0, 0, 0.5], ["O", "4i", 0.2208, 0, 0.1645], ["O", "4i", 0.2747, 0, 0.8298], ["O", "8j", 0.0233, 0.2478, 0.8299]], "relaxed_in": "r²SCAN+U (U = 2.3 eV on Co)", "starting_structure": "a guess, made by putting other elements into another crystal's structure, and relaxing or resizing it with learned potentials"}, "ground_state": {"method": "r²SCAN+U", "program": "dft", "energy_above_hull_meV_per_atom": 36, "band_gap_eV": 1.24, "band_gap_with_spin_orbit_eV": 1.23, "magnetic_order": "antiferromagnetic", "kind_of_order_is_decided_in_this_method": false}, "notes_on_the_results": {"notes": ["The gap with spin–orbit coupling is HSE06's, less the 0.01 eV that the coupling takes from the gap in r²SCAN+U on this structure.", "The remaining notes are on the crystal's structure and ground state.", "The crystal's relaxation began in space group R-3m with 13 atoms in the primitive cell, and didn't keep that symmetry.", "One compound that might be among its lowest competing phases, Ac₄Co₆O₁₉ (structure by analogy, space group I23, with 29 atoms in its primitive cell), went uncalculated, so the energy above the hull may be too low.", "The magnetic order is undecided, since the lowest states are too close to rank with confidence."]}, "run_times": {"this_property": ["HSE06 single point with band energies (26 atoms, 15 k-points, bands at 2 k-points, spin-polarised): 2.7 min on 32 vCPUs (Intel Xeon)."]}}